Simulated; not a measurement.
{"formula": "CeGdZn2As2O2", "space_group": "P4mm", "property": "orbital make-up of the electronic states", "method": {"name": "r²SCAN, with Löwdin's projections of the states", "program": "our DFT code", "known_error": "In our tests on 61 crystals, our DFT code and VASP agreed within 0.05 eV on a centre and 1 point on a share nine times in ten, but another choice of orbitals often changes a share by 10 to 60% of itself, and typically moves a centre by 0.1 eV, or by 0.3 for an early metal's d and 0.7 for a metal's p."}, "notes": ["Our DFT code projects the states on free atoms' orbitals, made orthogonal by Löwdin's method, and our own script averages over energy, so counts and shares are approximate.", "A shell's centre is the mean energy of the middle 80% of its filled states, over all its element's atoms, and its marks are the means around their 10% and 90% points. Its count includes its share of the bonds, so a formally empty shell has one too.", "What a shell has below the lowest energy that is counted, as in the 2s bands of N, O and F, is left out, so its count can be short.", "In our tests against measurement (in arXiv:1505.05245 and arXiv:2007.11150), r²SCAN put the d states of Zn and Cd 1.6 to 3.2 eV too high.", "r²SCAN puts Gd's filled 4f states about 3 eV too high, and its empty ones too low.", "Energies are from the valence-band top, and states are counted down to −12 eV, or −17 for Zn 3d and As 4s. A shell may have gaps between its marks, so its centre is a mean and needn't be a level. Weight in a distant band can pull a mark far out, and the centre too.", "The shares of the highest filled and the lowest empty state are means over any states that are degenerate with them. Those within 0.3 eV can differ, since a flatter band nearby can outweigh that state.", "The rest of the states lies in shells that aren't named, such as most elements' outer s, or in no orbital, as between the atoms. Most metals' empty p shells aren't projected on, so their neighbours' counts and shares take in part of that weight.", "The d shells of Ce and Gd are wide enough to take in part of the neighbours' states, so their weight in the filled states can be too high.", "These states are calculated without spin–orbit coupling, which would split Ce 4f and Gd 4f.", "The remaining notes are on the crystal's structure and ground state.", "r²SCAN leaves the 4f electron of trivalent Ce at the Fermi level, which can make an insulator a metal. A partly filled 4f shell has several states in r²SCAN, and a calculation can end in one that is up to 0.1 eV per atom above the lowest.", "Beside the open 4f shell of trivalent Ce, Eu or Yb, the gap in r²SCAN usually opens at the 4f levels, and was 4 to 8 times too narrow in our tests on five oxides.", "r²SCAN can choose the wrong magnetic order, or give one to a crystal that really has none."], "caution": "The crystal's structure or ground state is in some doubt; see the notes after the results.", "structure": {"cell": {"a": 4.01, "c": 8.981}, "sites": [["Ce", "1a", 0, 0, 0], ["Gd", "1b", 0.5, 0.5, 0.2591], ["Zn", "2c", 0.5, 0, 0.6301], ["As", "1a", 0, 0, 0.4552], ["As", "1b", 0.5, 0.5, 0.805], ["O", "2c", 0.5, 0, 0.1365]], "relaxed_in": "r²SCAN", "starting_structure": "a calculated one from the Open Quantum Materials Database"}, "values": {"filled_shells": {"Ce 5d": {"electrons_per_atom": 1.3, "centre_eV": -5.07, "lower_mark_eV": -6.8, "upper_mark_eV": -2.6}, "Ce 4f": {"electrons_per_atom": 1.2, "centre_eV": -0.57, "lower_mark_eV": -4.3, "upper_mark_eV": 0.0}, "Gd 5d": {"electrons_per_atom": 1.3, "centre_eV": -5.09, "lower_mark_eV": -6.7, "upper_mark_eV": -2.8}, "Gd 4f": {"electrons_per_atom": 7.1, "centre_eV": -5.78, "lower_mark_eV": -6.1, "upper_mark_eV": -5.2}, "Zn 3d": {"electrons_per_atom": 10.0, "centre_eV": -8.3, "lower_mark_eV": -8.6, "upper_mark_eV": -8.0}, "As 4s": {"electrons_per_atom": 1.7, "centre_eV": -11.64, "lower_mark_eV": -12.7, "upper_mark_eV": -6.4}, "As 4p": {"electrons_per_atom": 4.4, "centre_eV": -3.48, "lower_mark_eV": -6.5, "upper_mark_eV": -1.7}, "O 2p": {"electrons_per_atom": 4.7, "centre_eV": -4.95, "lower_mark_eV": -6.0, "upper_mark_eV": -3.7}}, "shares_within_0.3_eV_of_the_valence_band_top_percent": {"Ce 4f": 94, "As 4p": 2, "Ce 5d": 1, "O 2p": 1, "the rest": 1}, "shares_within_0.3_eV_of_the_conduction_band_bottom_percent": {"Ce 4f": 49, "Ce 5d": 12, "As 4p": 2, "Gd 5d": 2, "Gd 4f": 2, "O 2p": 1, "the rest": 30}, "shares_of_the_highest_filled_state_percent": {"Ce 4f": 90, "As 4p": 4, "O 2p": 2, "Ce 5d": 2, "Gd 4f": 1, "the rest": 1}, "shares_of_the_lowest_empty_state_percent": {"Ce 4f": 45, "Ce 5d": 11, "Gd 5d": 3, "Gd 4f": 2, "As 4p": 1, "O 2p": 1, "Zn 3d": 1, "the rest": 36}, "other_spins_edge_below_the_valence_band_top_eV": 0.86, "other_spins_edge_above_the_conduction_band_bottom_eV": 0.17, "top_and_bottom_have_opposite_spins": false}, "ground_state": {"method": "r²SCAN", "program": "our DFT code", "energy_above_hull_meV_per_atom": 3, "magnetic_order": "ferrimagnetic", "kind_of_order_is_decided_in_this_method": false}, "notes_on_the_results": {"notes": ["The remaining notes are on the crystal's structure and ground state.", "The magnetic order is undecided, since the lowest states are too close to rank with confidence.", "A distortion to a lower symmetry shifts atoms by up to 0.03 Å, which is averaged out in the structure that is given."]}, "run_times": {"this_property": ["Our DFT code, r²SCAN single point with density of states (16 atoms, 112 k-points, 686-point k-mesh for the density of states, spin-polarised): 7.0 min on 16 vCPUs (Intel Xeon)."]}}